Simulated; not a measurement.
{"formula": "Rb6O", "space_group": "P6_3/m", "property": "Bader charges", "method": {"name": "r²SCAN, with Bader's analysis of the density", "program": "our DFT code", "known_error": "In our tests on over 100 crystals, our DFT code's and VASP's mean charges of an element differed by 0.01 e in the median, and by about 0.3 e at most, in perchlorates, where our DFT code's match a calculation with all the electrons."}, "notes": ["Sites are numbered by element in the order of the structure's list, and are given only where an element's atoms differ by 0.05 e or more.", "A Bader charge is not an oxidation state: in a salt it's usually smaller, and in an alloy it also counts how the atoms share the space.", "Our own script averages the atoms' charges, and gives any maximum of the density on a bond between two like atoms of a non-metal or metalloid to those atoms.", "The remaining notes are on the crystal's structure and ground state.", "r²SCAN can give a metal moments that are too large, or that the real one lacks, and can choose the wrong order."], "caution": "Some of these results are doubtful; see the notes after them.", "values": {"mean_charges_e": null}, "structure": {"cell": {"a": 8.507, "c": 30.843}, "sites": [["Rb", "2b", 0, 0, 0], ["Rb", "4f", "1/3", "2/3", 0.0171], ["Rb", "6h", 0.4318, 0.0864, 0.25], ["Rb", "12i", 0.0743, 0.3907, 0.6404], ["O", "4f", "1/3", "2/3", 0.6876]], "relaxed_in": "r²SCAN", "starting_structure": "a calculated one from the Materials Project"}, "ground_state": {"method": "r²SCAN", "program": "our DFT code", "energy_above_hull_meV_per_atom": 0, "magnetic_order": "ferromagnetic", "kind_of_order_is_decided_in_this_method": false}, "notes_on_the_results": {"notes": ["A run for this analysis departs from the ground state's: a moment differs by 0.25 μB. So one of the two isn't converged, or they are in different states. For that reason its figures, which follow, don't count as the crystal's values.", "Bader charges, in e, as each element's mean: Rb +0.27 and O −1.52.", "The density has maxima away from the nuclei, whose 0.13 electrons per formula unit belong to no atom.", "Where an element's atoms differ, their charges by site are: Rb1 +0.05, Rb2 −0.52, Rb3 +0.56 and Rb4 +0.43.", "The atoms' regions have mean volumes, in Å³, of: Rb 74.8 and O 22.9. They leave out 2% of the cell, where the density is under 0.001 electrons per bohr³ or belongs to no atom.", "The remaining notes are on the crystal's structure and ground state.", "The magnetic order is undecided, since a rougher run with opposed spins, which are slight within the atomic spheres, ended near or below parallel spins and wasn't followed up."]}, "run_times": {"this_property": ["Our DFT code, r²SCAN single point with Bader charges, 2 runs (28 atoms, 72 k-points, spin-polarised): 9.4 to 9.7 min each on 16 vCPUs (AMD EPYC)."]}}